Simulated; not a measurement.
{"property": "adsorption energy", "adsorbate": "B2H6", "adsorbate_name": "diborane", "adsorbate_formula": "H6B2", "surface": "bare Cu(100)", "definition": "The energy of the slab with one adsorbate, less those of the relaxed clean slab and the free adsorbate, so that a negative one means binding. It has no zero-point, thermal or spin–orbit term.", "method": "Plane-wave PAW DFT, with a dipole correction and Gaussian smearing of 0.2 eV, extrapolated to none. r²SCAN+rVV10 relaxed the slabs at a cutoff of 570 eV with a shifted 2×2 mesh, and their energies are single points with a shifted 4×4 mesh. rev-vdW-DF2, vdW-DF2 and RPBE each relaxed the lowest structure and its references again, with no search of its own (so a looser form may be lower in it) and with the slab scaled to its own lattice, at 510 eV (570 for vdW-DF2). The free adsorbate is in a box, at Γ with 0.01 eV of smearing. The DFT code's cutoffs are the middle of a smooth edge, and its single points have its search for lower electronic states. The slab's runs have no spin.", "slab": "The slab was cut from the bulk crystal, with 4 atomic layers. The lowest 2 are held at the bulk's places. Its cell has 64 Cu, and one adsorbate on one side, which is 0.99 per nm².", "search": "The learned potential PET-MAD with D3 and another learned potential proposed poses from 240 starts and 48 further moves. DFT took a few steps in 10 trials, and went on to relax 4. The search was for the whole molecule, and didn't look for its reactions, whose products may lie much lower. Starts were put in contact, so a barrier may lie between the gas and a structure here.", "known_errors": "Against 16 measured energies of NH₃ and small organic molecules on Cu, Ag, Au and Pt, r²SCAN+rVV10 failed our check. It missed them by 0.22 eV on average (31% of their mean), always binding too strongly, and changes between like cases by 0.22 eV (42%). The other methods' errors in the energies were 11% in rev-vdW-DF2, 34% in vdW-DF2 and 55% in RPBE (4 cases). None of those adsorbates had B. Against the RPA on its own structures, on Cu, Ru, Mo and TiN, r²SCAN+rVV10 bound molecules more strongly by 0.42 eV on average (44%, in 38 cases), and atoms and radicals by 0.45 eV (12%, in 17). rev-vdW-DF2 did so by 21% and 13%. In 70 random cases, two searches that were at least as thorough as this one differed by over 0.05 eV in five (by up to 1.2 eV, or about 50%), and in a sixth only one of them found a minimum with the molecule whole. So a lower structure is missed in a few per cent or more. In 25 cases, 1.3 to 2 times the area moved the energy by 0.02 eV on average (1%), and 0.19 at most. On ten metallic faces two more held layers moved CO's and O's energies by 0.06 eV on average (2%), and by 0.13 at most.", "adsorption_energy_eV": {"r²SCAN+rVV10": -0.44, "rev-vdW-DF2": -0.28, "vdW-DF2": -0.21, "RPBE": -0.02}, "agreement": "The 4 functionals agree on the sign. They span 0.42 eV, or 95% of r²SCAN+rVV10's value.", "in_r²SCAN+rVV10": {"geometry": {"about": "A bond here is a distance within 0.4 Å of the sum of two covalent radii, or 0.3 Å with H.", "binding": "2 of its H are each bonded to 1 Cu of the surface; 1 of its B is bonded to 2 Cu of the surface.", "bonds_to_the_surface": {"adsorbate H (which had bonds to 1 B) to surface Cu": {"ang": [1.85, 1.85], "bond_index_ICOBI": [0.04, 0.04]}, "adsorbate B (which had bonds to 4 H) to surface Cu": {"ang": [2.54, 2.55], "bond_index_ICOBI": [0.09, 0.09]}}, "height_of_its_lowest_B_over_the_outermost_Cu_ang": 2.25, "its_most_changed_bonds_free_and_adsorbed_ang": {"B–H": [[1.188, 1.22], [1.188, 1.22], [1.313, 1.342], [1.313, 1.331]]}, "largest_move_in_the_slab_but_for_H_ang": {"Cu": 0.08}, "shortest_distance_to_its_periodic_images_ang": 7.93}, "parts_of_the_energy_eV": {"straining_the_slab": 0.04, "straining_the_adsorbate": 0.07, "joining_the_two_in_those_shapes": -0.55}, "rVV10's_term_within_the_whole_eV": -0.23, "bader_charges_e": {"net_on_the_adsorbate's_atoms": -0.06, "at_its_closest_bonds_before_and_after": {"adsorbate H (which had bonds to 1 B)": [-0.61, -0.61], "adsorbate B (which had bonds to 4 H)": [1.89, 1.82], "surface Cu": [-0.02, 0.07]}}, "dipole_of_the_free_adsorbate_debye": 0.0, "work_function_clean_and_covered_eV": [4.66, 4.29], "d_band_centre_of_the_clean_site_from_the_fermi_level_eV": {"Cu": -2.5}, "other_relaxed_structures": [{"binding": "Its H is near enough to the surface's Cu for a long or partial bond.", "closest_bonds": ["adsorbate H (which had bonds to 1 B) to surface Cu, 1.94 Å"], "energy_from_the_same_zero_eV": -0.41}, {"binding": "2 of its B are each bonded to 2 Cu of the surface.", "closest_bonds": ["adsorbate B (which had bonds to 4 H) to surface Cu, 2.27 Å", "adsorbate B (which had bonds to 4 H) to surface Cu, 2.27 Å"], "energy_from_the_same_zero_eV": -0.34}], "structure": {"about": "In Å, from the slab's nearest atom, with z along the outward normal.", "cell_ang": [[10.07, 0.0, 0.0], [0.0, 10.07, 0.0], [0.0, 0.0, 26.0]], "adsorbate": ["B -1.28 -0.28 2.18", "H -2.35 0.19 1.83", "H -1.28 -0.07 3.51", "H -0.21 0.19 1.83", "B -1.27 -1.38 3.55", "H -0.22 -1.75 3.96", "H -1.28 -1.58 2.23", "H -2.31 -1.76 3.97"], "nearest_atoms_of_the_slab": ["Cu 0.00 0.00 0.00", "Cu -2.57 0.00 0.00", "Cu -0.03 -2.53 -0.10", "Cu -2.54 -2.53 -0.10", "Cu -0.02 2.56 -0.09", "Cu -2.55 2.55 -0.09", "Cu 2.51 0.01 -0.08", "Cu -5.08 0.01 -0.08", "Cu -1.29 1.26 -1.79", "Cu -1.29 -1.23 -1.79"]}}, "as_the_other_functionals_relaxed_it": {"rev-vdW-DF2": {"lattice_longer_by_percent": 1.3, "binding": "Its H is near enough to the surface's Cu for a long or partial bond.", "distance_from_its_H_to_Cu_ang": 2.01}, "vdW-DF2": {"lattice_longer_by_percent": 5.4, "binding": "No atom of it is within bonding distance of the surface, and it has no ordinary hydrogen bond.", "distance_from_its_H_to_Cu_ang": 3.08}, "RPBE": {"lattice_longer_by_percent": 3.2, "binding": "No atom of it is within bonding distance of the surface, and it has no ordinary hydrogen bond.", "distance_from_its_H_to_Cu_ang": 4.34}}, "orbital_levels_from_the_vacuum_eV": {"about": "An empty level within 1.2 eV of the vacuum is left out.", "r²SCAN+rVV10": {"free_adsorbate": {"highest_filled": -8.14, "lowest_empty": -1.6}}}, "runs_below": "They are those on the slab with its adsorbate, and any that ran out of memory. The references' had like inputs, and are left out with their warnings. The first steps were stopped after six on purpose, which the DFT code can call a failure.", "run_times": ["relaxations with a learned potential, and not DFT (72 atoms): 8 s on one shared H100.", "search for poses with the learned potential PET-MAD-S 1.6.0 and D3 (72 atoms): 537 s on 16 vCPUs (Intel Xeon).", "r²SCAN+rVV10 first steps from several poses in the DFT code, 3 runs (72 atoms): 386 to 1,040 s each on 8 vCPUs (AMD EPYC).", "r²SCAN+rVV10 relaxation, 3 runs (72 atoms): 90 to 292 s each on 8 vCPUs (AMD EPYC, Intel Xeon).", "r²SCAN+rVV10 single point, 3 runs (72 atoms): 177 to 849 s each on 16 vCPUs (AMD EPYC, Intel Xeon).", "rev-vdW-DF2 relaxation (72 atoms): 221 s on 8 vCPUs (AMD EPYC).", "rev-vdW-DF2 single point (72 atoms): 82 s on 16 vCPUs (AMD EPYC).", "vdW-DF2 relaxation (72 atoms): 719 s on 8 vCPUs (AMD EPYC).", "vdW-DF2 single point (72 atoms): 147 s on 16 vCPUs (Intel Xeon).", "RPBE relaxation (72 atoms): 673 s on 8 vCPUs (AMD EPYC).", "RPBE single point (72 atoms): 110 s on 16 vCPUs (Intel Xeon)."]}